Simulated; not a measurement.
{"formula": "Cs2InP", "space_group": "Amm2", "property": "refractive index and optical absorption", "method": {"name": "r²SCAN+rVV10 by independent particles, moved to HSE06's gap, without excitons, local fields, phonons or spin–orbit coupling", "program": "dft", "known_error": "In our tests on 54 crystals with direct gaps over 1.2 eV, it missed the refractive index measured below the gap by 3% on average, while Abbe numbers were about a quarter too high, and absorption near the edge was often only half the measured."}, "notes": ["Coordinates of k are in the reciprocal axes of the conventional cell."], "caution": "Some of these results are doubtful; see the notes after them.", "values": {"refractive_index_at_long_wavelengths": 2.88, "electronic_permittivity": 8.31, "refractive_index_at_589_nm": 2.76, "refractive_index_at_589_nm_by_polarisation": {"along a": 3.31, "along b": 2.08, "along c": 2.78}, "birefringence_at_long_wavelengths": 0.448, "birefringence_at_589_nm": 1.223, "abbe_number": null, "onset_of_direct_absorption_at_1_per_μm_eV": 0.74, "onset_above_band_gap_eV": 0.02, "onset_of_direct_absorption_at_10_per_μm_eV": 1.55, "direct_absorption_at_589_nm_per_μm": 12, "efficiency_of_an_ideal_solar_cell_0.5_μm_thick_by_direct_absorption_percent": 23.6}, "structure": {"cell": {"a": 4.178, "b": 5.654, "c": 13.748}, "sites": [["Cs", "2a", 0, 0, 0], ["Cs", "2b", 0.5, 0, 0.3097], ["In", "2a", 0, 0, 0.6927], ["P", "2b", 0.5, 0, 0.5789]], "relaxed_in": "r²SCAN+rVV10", "starting_structure": "a calculated one from the Alexandria database"}, "ground_state": {"method": "r²SCAN+rVV10", "program": "dft", "energy_above_hull_meV_per_atom": 75, "magnetic_order": "none"}, "notes_on_the_results": {"notes": ["Every transition is moved up by 0.25 eV, which makes the least direct gap 0.74 eV, as in HSE06. That is also its band gap, to within 0.02 eV.", "The transition across r²SCAN+rVV10's least direct gap, at a point near k = (0, 0.56, 0.04), is weak: its Kane energy 2|p|²/m is 0.34 eV, as a mean over polarisations (0.00 along a, 0.68 along b and 0.33 along c). The first transition at that point whose mean Kane energy is 1 eV or more lies 2.67 eV higher.", "Some polarisation reaches 1 per μm at 0.74 eV, and at 0.82 eV all of them do, a spread of 0.08 eV. By axis, it is first reached at 0.82 eV along a, 0.74 eV along b and 0.74 eV along c.", "Up to 8 eV, the mean ε₂, smoothed by 0.1 eV, has 5 peaks, of which the lowest in energy and the most prominent are 3.2 at 0.9 eV, 6.6 at 1.7 eV, 6.9 at 4.1 eV and 5.2 at 6.0 eV.", "Light of 589 nm lies above the direct gap, so the index there is the real part of a complex one, which we haven't tested and which can change fast with the wavelength. The mean index rises by 0.1866 from 656 to 486 nm, for an Abbe number of 9.5, which doesn't count, since the crystal absorbs at or near those wavelengths.", "Sunlight (AM1.5G) offers 59.4 mA/cm² above the band gap of 0.72 eV, of which a film 500 nm thick on a mirror, with no reflection at its front, absorbs 57.5. With only the radiative loss of a perfect absorber with that gap, a film's efficiency would be 23.6%.", "The onsets share the error of HSE06's gap. In our tests on 27 semiconductors to which it gave under 1 eV, HSE06 missed the measured gap by 0.2 eV on average.", "The remaining notes are on the crystal's structure and ground state.", "In r²SCAN+rVV10, a gap as narrow as this crystal's is often half the real one, or less."]}, "run_times": {"this_property": ["HSE06 single point with band energies (4 atoms, 96 k-points, bands at 1 k-point): 23 s on 16 vCPUs (Intel Xeon).", "r²SCAN+rVV10 single point with independent-particle optics (4 atoms, 200 k-points, 100-point k-mesh for the optics, 46 bands, k·p interpolation between the k-points): 28 s on 4 vCPUs (Intel Xeon).", "r²SCAN+rVV10 single point with independent-particle optics (4 atoms, 200 k-points, 1 k-point for the optics, 7 empty bands): 23 s on 4 vCPUs (Intel Xeon).", "Together these used 9.5 vCPU-minutes."]}}